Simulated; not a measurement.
{"formula": "Zr2TiAg", "space_group": "P4/mmm", "property": "surface energy and work function", "of": {"face": "(1 0 1)", "termination": "half a plane of Ti, with Zr at 0.74 Å beneath it as cut"}, "method": {"name": "r²SCAN on a slab", "program": "dft", "known_error": "In our r²SCAN tests, work functions were 0.2 eV too low on average and up to 0.7 (37 faces of 16 crystals), and five elements' mean surface energies within 21% of measurement; compounds' are untested."}, "notes": ["The surface stress is rough: in our test on one face of a metal, it went from 0.8 to 1.9 N/m with the mesh and the thickness.", "The cut leaves half of one plane on each side, and a face that ends in a whole plane can have very different values.", "The slab is bare and stoichiometric. A learned potential (PET-OMat) chose its cut and starting positions, from which r²SCAN relaxed it. A reconstruction may have been missed, and no other thickness was tried."], "values": {"surface_energy_J_per_m2": 1.76, "work_function_eV": 3.61, "tensile_surface_stress_averaged_over_directions_N_per_m": 2.0, "outer_atoms_move_out_from_slab_middle_A": {"Ti": -0.22}}, "structure": {"cell": {"a": 3.105, "c": 8.33}, "sites": [["Zr", "2g", 0, 0, 0.2456], ["Ti", "1c", 0.5, 0.5, 0], ["Ag", "1d", 0.5, 0.5, 0.5]], "relaxed_in": "r²SCAN", "starting_structure": "a calculated one from the Alexandria database", "slab": {"atoms": 40, "thickness_A": 14.5, "surface_cell": {"a": 3.11, "b": 17.78, "gamma": 90.0}}}, "ground_state": {"method": "r²SCAN", "program": "dft", "energy_above_hull_meV_per_atom": 24, "magnetic_order": "none"}, "notes_on_the_results": {"notes": ["The cut breaks 14.5 Zr–Ag (3.05 Å), 14.5 Zr–Ti (3.00 Å), 7.2 Zr–Zr (3.11 Å), 3.6 Ag–Ag (3.11 Å) and 3.6 Ti–Ti (3.11 Å) bonds per nm², for the two new faces together.", "Another cut of this face gives 1.77 J/m², as the mean of its two sides."]}, "run_times": {"this_property": ["The learned potential PET-OMat, first guess at the structure, which DFT may not use (4 atoms): 10 s on 4 vCPUs (AMD EPYC).", "The learned potential PET-OMat, screening and relaxations of candidate slabs, 3 runs (at most 112 atoms): from 20 s (1 face) to 82 s (14 faces) on 16 vCPUs, summing to 2.2 min.", "r²SCAN relaxation in a fixed cell (8 atoms, 144 k-points, cell with vacuum, 4 steps): 34 s on 4 vCPUs (Intel Xeon).", "r²SCAN relaxation in a fixed cell, 4 runs (cell with vacuum): from 42 s (20 atoms, 60 k-points, 6 steps) to 1.8 min (40 atoms, 36 k-points, 5 steps) on 16 vCPUs, summing to 4.9 min.", "r²SCAN single point, 5 runs: from 19 s (4 atoms, 2,592 k-points) to 50 s (8 atoms, 1,512 k-points) on 4 vCPUs (Intel Xeon), summing to 2.8 min.", "r²SCAN single point, 5 runs: from 15 s (8 atoms, 1,656 k-points) to 2.6 min (40 atoms, 72 k-points, cell with vacuum) on 16 vCPUs, summing to 6.3 min.", "Together these used 3.8 vCPU-hours.", "These runs were for 5 cuts of its faces together."]}}